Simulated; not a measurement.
{"material": "amorphous Ge₃₂As₂₈Se₄₀", "family": "selector and phase-change alloys", "design": {"base": "Ge", "second": "As", "second_percent": 28, "third": "Se", "third_percent": 40, "fourth": null, "fourth_percent": 0}, "nominal_atomic_percent": {"As": 28.0, "Ge": 32.0, "Se": 40.0}, "method": "One cell of this glass, which learned potentials quenched from the melt and DFT then relaxed. One cell's values scatter about the glass's. The melts were cooled under a load, which was chosen to bring six trial glasses near their measured densities. So fast a quench leaves more disorder than a real glass has, and the composition may really crystallise or unmix. VASP then calculated the cells in r²SCAN+rVV10 at one k-point, without spin. A learned potential proposes how the ions follow a strain or a field, and directions in which it slides are pinned. That can leave one cell's modulus a fifth too high. The moduli are Voigt's averages, an upper bound. Neighbours are counted within 0.4 Å of the sum of their covalent radii but not across four-membered rings, and their means are over the atoms. The mean bond length averages each kind of bond's median. The formation energy is from the elements' crystals and molecules, with no correction. The electrons' responses are plain r²SCAN's. The spectrum is of independent electrons on a finer mesh, with the empty bands raised by HSE06's shift. Tauc's line is fitted where α is 100,000 to 400,000 per cm. The index is at 1550 nm, from that spectrum alone. The index leaves out the defects' absorption, below the Tauc gap or under 0.25 eV in r²SCAN. A nearly gapless cell's index can be a fifth from the others'.", "check_against_measurements": {"summary": "Against measurements on chalcogenide films and glasses, this method's mean error, and its root-mean-square error in a change, were: density 3% low and 4% (32 cases, and 1 with no value); Young's modulus 14% low and 20% (32 cases); index 7% high and 11% (18 cases); dielectric constant κ 4% high and 24% (8 cases, and 2 with no value); Tauc gap 22% low and 29% (27 cases). Over amorphous materials of all sorts, they were 1% high and 2% for 50 bond lengths, and 1% high and 13% for 53 coordination numbers. Between like materials the Tauc gap did no better than predicting no change. There were too few cases to judge dielectric constant κ. No formation energy or thermal conductivity was compared.", "properties": {"density": {"bar": "met", "least_change_taken_as_resolved": "10%"}, "Young's modulus": {"bar": "missed, with an error in a change of 20%, against a bar of 13% and 44% for predicting no change", "least_change_taken_as_resolved": "22%"}, "refractive index": {"bar": "missed, with an error in a change of 11%, against a bar of 3.5% and 22% for predicting no change", "least_change_taken_as_resolved": "13%"}, "mean bond length": {"bar": "missed, with an error in a change of 2.7% among films, against a bar of 2% and 22% for predicting no change", "least_change_taken_as_resolved": "4%"}, "mean coordination number": {"bar": "missed, with an error in a change of 13% (15% among films), against a bar of 10% and 69% for predicting no change", "least_change_taken_as_resolved": "17%"}}, "failed": {"Tauc gap, between like materials": "an error in a change of 29%, against a bar of 9% and 24% for predicting no change"}}, "atoms_in_the_cell": {"As": 28, "Ge": 32, "Se": 40}, "density_g_per_cm3": 4.587, "youngs_modulus_gpa": 24.233, "mean_coordination": 2.92, "mean_bond_length_angstrom": 2.445, "formation_energy_ev_per_atom": -0.078, "static_dielectric_constant": 12.711, "refractive_index": 3.162, "tauc_gap_ev": 1.135, "bulk_modulus_gpa": 17.164, "shear_modulus_gpa": 9.581, "electronic_dielectric_constant": 9.096, "hse06_gap_between_levels_at_gamma_ev": 0.914, "failures": [], "structure_from_the_learned_potential": {"cubic_cell_side_angstrom": 13.926, "positions_angstrom": {"As": [[1.731, 3.269, 1.479], [3.21, 0.978, 10.814], [3.86, 5.8, 7.324], [4.968, 3.208, 9.006], [9.222, 8.404, 7.825], [4.51, 4.53, 11.103], [6.95, 12.592, 5.385], [5.488, 0.904, 9.872], [4.401, 13.33, 8.118], [9.975, 9.381, 11.412], [7.143, 4.404, 8.825], [0.063, 13.349, 10.733], [0.563, 6.866, 2.644], [1.731, 8.731, 8.073], [1.888, 5.916, 12.797], [11.933, 12.402, 13.872], [11.794, 12.263, 11.375], [5.754, 6.492, 8.796], [7.763, 7.463, 0.064], [1.278, 3.489, 12.934], [8.177, 10.412, 4.962], [13.429, 6.501, 12.86], [2.103, 6.422, 8.981], [13.274, 8.935, 13.257], [8.275, 8.076, 10.162], [10.05, 7.473, 12.939], [12.617, 6.063, 1.248], [9.544, 5.962, 11.087]], "Ge": [[12.355, 1.93, 4.952], [1.202, 12.31, 12.693], [13.341, 3.859, 2.051], [12.762, 11.427, 6.054], [1.573, 9.724, 12.23], [10.696, 0.583, 11.395], [6.962, 7.655, 7.038], [3.417, 11.775, 9.782], [0.3, 5.461, 7.431], [6.174, 11.674, 7.575], [9.466, 12.71, 0.009], [6.842, 10.349, 9.606], [8.788, 8.303, 2.129], [7.181, 3.942, 6.417], [3.367, 8.053, 6.424], [11.377, 6.362, 9.545], [5.097, 3.008, 3.774], [2.53, 10.417, 3.66], [0.78, 8.888, 1.276], [9.614, 11.413, 3.256], [8.378, 5.227, 3.69], [12.83, 0.755, 0.01], [5.869, 4.351, 0.549], [13.44, 7.895, 7.324], [4.639, 12.507, 4.396], [2.245, 5.654, 1.266], [8.437, 10.878, 12.59], [0.548, 13.723, 6.812], [10.811, 0.193, 7.789], [2.278, 1.902, 5.038], [10.151, 0.891, 4.07], [3.539, 2.731, 12.467]], "Se": [[9.994, 6.888, 3.601], [0.387, 0.613, 4.257], [11.532, 12.59, 4.005], [10.111, 6.235, 7.478], [6.454, 5.958, 5.085], [3.817, 0.744, 3.542], [10.52, 9.868, 1.702], [12.511, 2.038, 11.949], [6.614, 4.756, 12.228], [5.429, 9.455, 6.383], [4.271, 11.342, 2.357], [9.089, 0.537, 6.28], [5.766, 2.146, 6.004], [3.575, 12.826, 12.013], [11.778, 2.085, 1.661], [4.629, 6.015, 1.715], [6.948, 9.236, 3.288], [12.415, 8.52, 9.433], [3.057, 8.11, 4.072], [11.275, 11.83, 8.06], [1.036, 11.577, 9.336], [6.694, 9.545, 13.519], [0.423, 10.761, 2.702], [12.282, 9.051, 5.591], [12.992, 4.184, 4.433], [2.185, 1.707, 7.333], [2.765, 11.667, 5.695], [8.069, 4.2, 1.532], [12.717, 1.62, 7.432], [4.926, 2.173, 0.418], [9.602, 1.319, 9.478], [8.949, 0.875, 12.971], [4.504, 9.712, 10.125], [2.926, 9.055, 0.301], [8.276, 12.965, 2.052], [7.4, 12.239, 10.956], [1.182, 0.168, 0.438], [9.242, 3.65, 5.21], [2.871, 4.054, 4.402], [12.893, 4.617, 9.345]]}}, "structure_relaxed_by_dft": {"cubic_cell_side_angstrom": 14.0, "positions_angstrom": {"As": [[1.81, 3.244, 1.536], [3.257, 0.957, 10.856], [3.72, 5.868, 7.456], [4.963, 3.154, 9.001], [9.201, 8.404, 7.951], [4.299, 4.549, 11.009], [7.036, 12.584, 5.418], [5.531, 0.875, 9.891], [4.402, 13.345, 8.132], [10.042, 9.399, 11.433], [7.122, 4.41, 8.903], [0.063, 13.502, 10.755], [0.585, 6.871, 2.716], [1.744, 9.027, 8.001], [1.92, 5.918, 12.936], [11.979, 12.495, 13.926], [11.865, 12.373, 11.409], [5.706, 6.471, 8.869], [7.827, 7.534, 0.038], [1.302, 3.5, 13.08], [8.297, 10.42, 4.97], [13.509, 6.441, 12.991], [1.99, 6.761, 9.064], [13.342, 8.889, 13.347], [8.353, 7.948, 10.299], [10.163, 7.558, 13.043], [12.737, 6.038, 1.342], [9.705, 5.958, 11.186]], "Ge": [[12.517, 1.842, 5.001], [1.155, 12.326, 12.68], [13.481, 3.812, 2.132], [12.692, 11.494, 6.193], [1.556, 9.648, 12.244], [10.752, 0.616, 11.432], [6.95, 7.682, 7.172], [3.401, 11.784, 9.799], [0.393, 5.573, 7.391], [6.197, 11.671, 7.609], [9.514, 12.76, 13.966], [6.9, 10.327, 9.623], [8.821, 8.38, 2.118], [7.257, 3.954, 6.475], [3.356, 8.108, 6.466], [11.569, 6.37, 9.634], [5.207, 2.961, 3.81], [2.54, 10.453, 3.666], [0.775, 8.877, 1.3], [9.67, 11.494, 3.239], [8.406, 5.346, 3.743], [12.896, 0.774, 13.969], [5.835, 4.6, 0.54], [13.562, 8.002, 7.35], [4.747, 12.519, 4.345], [2.281, 5.651, 1.355], [8.504, 10.924, 12.604], [0.663, 13.628, 6.815], [10.794, 0.185, 7.825], [2.347, 1.855, 5.099], [10.299, 0.913, 4.075], [3.554, 2.745, 12.513]], "Se": [[10.027, 7.004, 3.64], [0.483, 0.569, 4.239], [11.599, 12.637, 4.041], [10.235, 6.275, 7.59], [6.499, 5.999, 5.208], [3.923, 0.712, 3.556], [10.592, 9.931, 1.708], [12.521, 2.111, 12.007], [6.055, 5.536, 12.343], [5.447, 9.466, 6.389], [4.264, 11.356, 2.304], [9.137, 0.662, 6.276], [5.854, 2.13, 6.069], [3.573, 12.852, 12.04], [11.906, 2.053, 1.7], [4.611, 6.046, 1.97], [6.991, 9.338, 3.279], [12.738, 8.457, 9.615], [3.132, 8.162, 4.083], [11.096, 11.877, 8.101], [0.986, 11.682, 9.349], [6.757, 9.6, 13.547], [0.401, 10.749, 2.771], [12.085, 9.161, 5.813], [13.137, 4.12, 4.514], [2.197, 1.704, 7.386], [2.844, 11.744, 5.671], [8.057, 4.446, 1.517], [12.815, 1.435, 7.444], [5.107, 2.339, 0.282], [9.661, 1.383, 9.506], [8.993, 0.863, 13.013], [4.536, 9.737, 10.141], [2.919, 9.137, 0.282], [8.327, 13.031, 2.025], [7.435, 12.269, 10.964], [1.157, 0.142, 0.355], [9.274, 3.679, 5.169], [2.958, 3.99, 4.392], [12.992, 4.569, 9.172]]}}, "run_times": ["melt and quench on a learned NEP in LAMMPS, and an anneal on PET-MAD-S 1.6, 6 runs (100 atoms): 1,172 to 1,209 s each on 4 vCPUs (AMD EPYC).", "r²SCAN+rVV10 relaxation in VASP, 6 runs (100 atoms): 481 to 2,086 s each on 16 vCPUs (AMD EPYC).", "r²SCAN response to a field in VASP, 4 runs (100 atoms): 2,099 to 3,176 s each on 16 vCPUs (AMD EPYC).", "r²SCAN+rVV10 force constants in VASP, 4 runs (100 atoms): 530 to 633 s each on 16 vCPUs (AMD EPYC, Intel Xeon).", "r²SCAN+rVV10 elastic constants in VASP, 6 runs (100 atoms): 686 to 1,064 s each on 16 vCPUs (AMD EPYC, Intel Xeon).", "HSE06 levels in VASP, 4 runs (100 atoms): 125 to 163 s each on 16 vCPUs (AMD EPYC).", "r²SCAN optical spectrum in VASP, 4 runs (100 atoms): 523 to 802 s each on 16 vCPUs (AMD EPYC, Intel Xeon)."]}